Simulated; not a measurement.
{"formula": "Pr3TaO7", "space_group": "Cmcm", "property": "band gap", "method": {"name": "HSE06, without phonons or spin–orbit coupling, but for the values that name the coupling", "program": "our DFT code"}, "notes": ["Real 4f levels can lie within the gap, and absorb light below it.", "Coordinates of k are in the reciprocal axes of the conventional cell.", "The remaining notes are on the crystal's structure and ground state.", "A real form can lie above another if it is made at high pressure or temperature. DFT can also misrank two forms, as r²SCAN puts rutile above anatase, and hcp Co above bcc.", "Pr is calculated as trivalent, with its 4f electrons held in the core, so their moment and levels are left out. Its PAW file is pslibrary's, regenerated with an added f projector that was set by agreement with VASP.", "Pr's filled 4f level can really lie above the anions' bands, and narrow the gap greatly. Pr₂O₃'s measured optical gap is 3.9 eV (quoted by Boust et al., arXiv:2110.00400), while in our test HSE06 gave 5.3 with Pr's 4f shell frozen.", "The ground state's values with spin–orbit coupling are our DFT code's without it, plus the changes that VASP finds in r²SCAN, since our DFT code can't add it with our PAW files that hold 4f electrons in the core."], "caution": "The crystal's structure or ground state is in some doubt; see the notes after the results.", "structure": {"cell": {"a": 11.088, "b": 7.55, "c": 7.718}, "sites": [["Pr", "4a", 0, 0, 0], ["Pr", "8g", 0.2256, 0.2989, 0.25], ["Ta", "4b", 0, 0.5, 0], ["O", "4c", 0, 0.4327, 0.25], ["O", "8g", 0.1308, 0.0241, 0.25], ["O", "16h", 0.1251, 0.3148, 0.535]], "relaxed_in": "r²SCAN", "starting_structure": "a calculated one from the Materials Project"}, "values": {"band_gap_eV": 4.97, "gap_type": "direct", "valence_top_at": "zone-boundary point k = (1, 0, 0)", "conduction_bottom_at": "zone-boundary point k = (1, 0, 0)", "least_direct_gap_eV": 4.97, "band_gap_with_spin_orbit_eV": 4.91, "least_direct_gap_with_spin_orbit_eV": 4.91}, "ground_state": {"method": "r²SCAN", "program": "our DFT code", "energy_above_hull_meV_per_atom": 6, "band_gap_eV": 3.94, "band_gap_with_spin_orbit_eV": 3.89, "magnetic_order_without_4f_moments": "none"}, "notes_on_the_results": {"notes": ["The gap with spin–orbit coupling is HSE06's, less the 0.06 eV that the coupling takes from the gap in VASP's r²SCAN on this structure. That is only an estimate. The least direct gap with it is estimated in the same way. The coupling can't be added in our DFT code, since our PAW files with 4f electrons in the core are only scalar-relativistic.", "The remaining notes are on the crystal's structure and ground state.", "The crystal lies 6 meV per atom above another structure of this formula, one built by analogy with a form of Nd₃TaO₇, in space group Pnma."], "on_the_method": {"known_error": "In our tests on 35 oxides of early transition metals to which it gave over 4 eV, HSE06's gap was always wider than the measured one, mostly an edge of absorption, by 1.0 eV on average."}}, "run_times": {"this_property": ["Our DFT code, HSE06 single point with band energies (22 atoms, 3×3×3 k-mesh, bands at 7 k-points): 3.1 min on 16 vCPUs (AMD EPYC)."]}}